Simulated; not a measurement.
{"defect": "a vacancy of O", "place": "5.4 Å into the amorphous SiO₂ from interface 1, Si(001) under nitrided SiO₂", "stack": "nitrided SiO₂ on Si(001)", "series": ["the O vacancy in a stack of nitrided SiO₂ on Si(001), by its depth at interface 1, Si(001) under nitrided SiO₂"], "model": "The clean cell has 262 atoms and is 12.2 × 12.2 Å in the plane. It repeats 18 Å of Si and 12 Å of amorphous SiO₂, with no vacuum. In the plane the Si has r²SCAN's lattice constant (a = 5.444 Å). The film is one small, fully bonded network of about 2.3 g/cm³, which stands in for the glass. It has six N atoms near interface 1 and three near interface 2, but its band edges and permittivity are taken as the pure oxide's. The channel's atoms with one, two and three bonds to O or N number 4, 4 and 2 at interface 1, and 4, 6 and 1 at interface 2. The cell is one of 48 networks that were annealed by switching bonds under a model of springs, with five H atoms on chosen sorts of site. The learned potential PET-MAD relaxed the lowest, and r²SCAN chose among eight for a low energy, a clean gap, a small field in the channel and a usual density. The cell was aged until 47 anneals and pushes with PET-MAD proposed nothing that r²SCAN put 0.01 eV lower. r²SCAN then relaxed its atoms and its period. A real interface has many local structures, and this is only one.", "method": "Plane-wave PAW DFT in our DFT code, with waves that fade out about a cutoff of 510 eV and end at 561, the one k-point (¼, ¼, ¼) and 0.01 eV of Gaussian smearing. The meta-GGA r²SCAN and the screened hybrid HSE06 each relaxed all the atoms, at a fixed lattice. The learned potential PET-MAD, which knows no charge, relaxed 48 starts near this site and proposed 14 forms. Rough neutral single points, and then the relaxed states' orbitals, suggested which charges could be stable with the Fermi level between about -1.6 and 2.7 eV on HSE06's scale below. No charge past ±4 was tried, nor past ±2 in a cell that differs from the clean one only by an O atom or an added H. r²SCAN relaxed the likeliest forms, and some that were built by rule, with the charge +2 or 0. In each charge that it held, it also relaxed any new form among the lowest two that another learned potential found from those forms and 32 or more distortions. That search had two rounds, whose starts and forms are counted together, repeats included. The second had more and other distortions, and handed up to twice as many forms to r²SCAN. HSE06 relaxed the lowest of them and further starts, with the charge 0. Each charge's lowest state was then solved again, in every functional, with a free spin and a search for lower electronic states. A charge counts only if it stays at the defect. Its periodic images are removed by this study's own solution of Komsa and Pasquarello's model, with a Gaussian charge and a fitted dipole between layers of calculated permittivity, lined up at the far atoms. As a check, HSE06 relaxed each state again in a cell of twice the area, without that search. A layer's band edges are calculated apart, in the same functional on a k-mesh, and lined up by the potential at its inner atoms. They are the bulk material's, and lack a thin layer's confinement, though a monolayer's are those of the lone sheet. A crystal's have r²SCAN's shift from spin–orbit coupling, which nothing else has, and a glass's lie in the tails of its bands. No energy has vibrations or temperature.", "known_errors": "Against 10 measured levels of dangling bonds at Si and SiC under SiO₂, HSE06 was 0.58 eV off on average (28% of the gap). That failed our check, as it did no better between like cases than predicting no change. On Si its +1/0 levels were on average 0.31 eV too low (28%), and its 0/−1 levels 0.13 eV too high (12%). On SiC those of a C adatom over a second-layer C, which may not be the measured centre, were 2.01 eV too high (62%). Against 46 measured levels of main-group defects in bulk crystals, placed in the middle of such stacks' channels, HSE06 gave a value for 43, and was 0.13 eV off on average (7% of the gap). That missed our marks, but beat predicting no change between like cases. Against 24 measured levels of transition metals placed likewise, HSE06 was 0.18 eV off on average (13% of the gap). That passed our check. Against 9 measured levels in insulators, which are less surely assigned, HSE06 gave a value for 7, and was 0.54 eV off on average (8% of the insulator's calculated gap), mostly too low. That missed our marks, but beat predicting no change between like cases. Against 36 measured valence offsets at insulators, HSE06 was 0.73 eV off on average (36% of their size), mostly too low. That missed our marks, but beat predicting no change between like cases. HSE06's isotropic hyperfine couplings were a median of 22% from 9 measured ones. That missed our marks, but beat predicting no change between like cases. A 4×4 k-mesh moved r²SCAN's formation energies of seven defects by up to 0.03 eV (about 1%) in a stack on Si that is 12 Å wide, and a Si vacancy's by 0.18 eV (about 5%) in one of 11 Å. The search for forms had one round unless the method says two, and it can miss a lower one, above all in a glass. After one round, a harder search put some charge over 0.1 eV lower in r²SCAN in 18 of 70 random defects, by 0.55 eV on average (19% of those formation energies) and up to 1.3. After two, a third round did so in 8 of 50 others, by 0.47 eV on average (23% of those formation energies) and up to 1.0. A state with fewer than two unpaired electrons had our DFT code's light search for lower electronic states, and its standard one lowered none of 180 such states. In 139 defects, VASP's r²SCAN levels on the same structures differed by 0.02 eV on average (0.8% of the first layer's HSE06 gap).", "notes": ["Other charges were tried only in r²SCAN, which gave none that HSE06 took up. This cell can't show a shallow level.", "The defect may have further levels in its own layer's wider gap, since a charge whose orbital lies in the bands of Si can't be kept on it here."], "conventions": "Edges, levels and orbitals count from each functional's own valence edge of Si, where that layer comes nearest to the defect. A formation energy has the Fermi level there, and exchanges atoms with O₂ molecules. Atoms keep their numbers in the clean stack. The near atoms' places count from the defect's centre, with z across the layers. Each is at its periodic image nearest that, so a bond may cross the cell's edge. An IAO charge is an atom's charge in our DFT code's intrinsic atomic orbitals.", "the_site_in_the_clean_stack_in_HSE06": {"atoms": [{"atom": "O244", "bonds_angstrom": ["Si 1.605", "Si 1.609"], "bond_angles_degrees": [132.7], "iao_charge": -0.92}], "distances_between_its_neighbours_angstrom": [2.94]}, "band_edges_eV": {"HSE06": {"Si": {"valence": 0.0, "conduction": 1.13}, "amorphous SiO₂": {"valence": -3.79, "conduction": 3.69}}, "HISS": {"Si": {"valence": 0.0, "conduction": 1.41}, "amorphous SiO₂": {"valence": -4.29, "conduction": 4.26}}, "TASK": {"Si": {"valence": 0.0, "conduction": 1.0}, "amorphous SiO₂": {"valence": -3.59, "conduction": 4.91}}, "r²SCAN": {"Si": {"valence": 0.0, "conduction": 0.76}, "amorphous SiO₂": {"valence": -3.2, "conduction": 3.16}}, "G₀W₀ from HSE06, in the bulk crystal, on HSE06's scale, with no like correction to the defect's levels": {"known_error": "G₀W₀'s edges aren't shown to be better than the hybrids'. It has no vertex terms or vibrations, its gap of Si is 1.41 eV, or 26% over the 1.12 measured at room temperature, and a start from r²SCAN made seven crystals' gaps 6 to 15% narrower.", "Si": {"valence": -0.55, "conduction": 0.86}}}, "lowest held charges as the Fermi level rises through the gap of Si": {"HSE06": ["0"], "HISS": ["0"], "TASK": ["0"], "r²SCAN": ["0"]}, "charge_states": [{"charge": "0", "formation_energy_eV": {"HSE06": 5.04, "HISS": 5.47, "r²SCAN": 5.22}, "in_HSE06": {"net_spin_moment_mu_B": 0, "atoms": [{"atom": "Si181", "bonds_angstrom": {"O215": 1.629, "O241": 1.665, "N139": 1.788, "Si182": 2.39}, "bond_angles_degrees": [95.4, 102.7, 108.1, 115.7, 117.5, 117.9], "iao_charge": 1.28, "iao_charge_in_the_clean_stack": 1.76}, {"atom": "Si182", "bonds_angstrom": {"O211": 1.618, "O260": 1.637, "O227": 1.64, "Si181": 2.39}, "bond_angles_degrees": [92.6, 106.7, 108.9, 109.9, 112.2, 125.2], "iao_charge": 1.41, "iao_charge_in_the_clean_stack": 1.83}], "distances_across_the_defect_angstrom": {"Si181–Si182": 2.39}, "new_bonds_angstrom": {"Si181–Si182": 2.39}, "largest_move_of_a_host_atom_angstrom": {"within 5 Å": 0.36, "beyond": 0.15}, "included_correction_for_periodic_images_eV": 0.0, "near_atoms_angstrom": {"Si182": [0.48, 1.21, 0.06], "Si181": [-0.9, -0.45, -0.97], "O211": [-0.13, 1.72, 1.46], "O215": [-0.28, -1.94, -1.17], "O260": [2.1, 1.09, 0.26], "O241": [-2.35, -0.76, -0.21], "O227": [0.17, 2.31, -1.12], "N139": [-0.95, 0.35, -2.58], "Si183": [-1.51, 1.54, 2.29], "Si184": [0.02, 1.84, -2.68], "O261": [-1.47, 0.07, 2.96], "O253": [-2.74, 1.78, 1.26], "O246": [1.52, 1.39, -3.12], "Si153": [-3.32, -1.74, 0.66], "Si166": [3.26, 1.51, 1.31], "Si185": [-0.19, -3.36, -1.88], "O233": [-3.09, 1.94, -1.36]}}, "change of HSE06's formation energy in a cell of twice the area, eV": 0.02, "higher_forms_without_the_electronic_search": {"r²SCAN": [{"eV_higher": 1.09, "net_spin_moment_mu_B": 0, "new_bonds_angstrom": {"N139–Si182": 1.76, "Si174–Si181": 2.4}, "broken_bonds_angstrom": {"N139–Si174": 3.31}}]}}], "to_add_to_HSE06's_formation_energies_eV": {"with O from amorphous SiO₂ that is in equilibrium with the element Si": -4.29}, "charges_tried_and_not_held": {"r²SCAN": {"+2": "a hole lay in the stack's own filled states, wholly or in part"}}, "agreement_of_the_functionals": {"formation_energies_of_one_sign": "1 of 1"}, "run_times": ["r²SCAN relaxation in our DFT code, 7 runs (261 to 262 atoms): 54 to 111 s each on 16 vCPUs (AMD EPYC).", "search of the defect's forms with the learned potential PET-MAD, 2 runs (261 atoms): 247 to 352 s each on 16 vCPUs (AMD EPYC, Intel Xeon).", "r²SCAN single point with a search for lower states in our DFT code, 2 runs (261 to 262 atoms): 115 to 118 s each on 16 vCPUs (AMD EPYC).", "r²SCAN rough single points on the proposed forms in our DFT code, 4 runs (261 atoms): 48 to 438 s each on 16 vCPUs (AMD EPYC, Intel Xeon).", "relaxations with a learned potential, and not DFT, 2 runs (261 atoms): 6 to 9 s each on one shared H100.", "HSE06 relaxation in our DFT code, 3 runs (261 to 524 atoms): 19 to 30 s each on one H200.", "HSE06 single point with a search for lower states in our DFT code, 2 runs (261 to 262 atoms): 33 s each on one H200.", "HISS single point with a search for lower states in our DFT code, 2 runs (261 to 262 atoms): 49 to 62 s each on one H200.", "TASK single point with a search for lower states in our DFT code, 2 runs (261 to 262 atoms): 121 to 135 s each on 16 vCPUs (AMD EPYC).", "HSE06 relaxation in our DFT code (523 atoms): 795 s on 60 vCPUs (AMD EPYC)."]}